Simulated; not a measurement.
{"formula": "LaSc2Mg", "space_group": "Immm", "property": "electric field gradients and quadrupole couplings", "method": {"name": "r²SCAN", "program": "dft", "known_error": "In our tests on 74 crystals, none a known magnet or with a U, 83 quadrupole couplings lay typically 10% from the measured ones, but small ones can be far off, and in four salts with nearly degenerate d orbitals Fe's Mössbauer splittings were mostly 1.6 to 3 times too large."}, "notes": ["The gradients are for atoms at rest. Vzz is the tensor's principal value of largest size. A coupling is the size of eQVzz/h, for the isotope's tabulated quadrupole moment Q (Stone, IAEA, INDC(NDS)-0833, 2021).", "The gradients are those of the magnetic state, whose order, uneven filling of the orbitals or slight distortion can give a site a gradient or an asymmetry that the structure's symmetry forbids. Where it makes a site's atoms differ, the largest is given. An NQR line leaves out the hyperfine field of that order, which would split it."], "caution": "Some of these results are doubtful; see the notes after them.", "values": {"sites": {"La": {"Vzz_1e21_V_per_m2": -10.7, "asymmetry": 0.71, "isotope": "139La", "quadrupole_coupling_size_MHz": 53.5, "highest_NQR_line_MHz": 10.8}, "Sc": {"Vzz_1e21_V_per_m2": 1.45, "asymmetry": 0.11, "Vzz_axis": "along c", "isotope": "45Sc", "quadrupole_coupling_size_MHz": 7.7, "highest_NQR_line_MHz": 1.65}, "Mg": {"Vzz_1e21_V_per_m2": -0.6, "asymmetry": 0.96, "isotope": "25Mg", "quadrupole_coupling_size_MHz": 2.9, "highest_NQR_line_MHz": 0.772}}}, "structure": {"cell": {"a": 3.626, "b": 5.561, "c": 10.946}, "sites": [["La", "2a", 0, 0, 0], ["Sc", "4j", 0.5, 0, 0.2729], ["Mg", "2c", 0.5, 0.5, 0]], "relaxed_in": "r²SCAN", "starting_structure": "a calculated one from the Alexandria database"}, "ground_state": {"method": "r²SCAN", "program": "dft", "energy_above_hull_meV_per_atom": 97, "magnetic_order": "antiferromagnetic"}, "notes_on_the_results": {"notes": ["At La and Mg, a coarser mesh of k-points may change the gradient by up to a quarter, or by 0.04 × 10²¹ V/m² where it is small.", "Where the asymmetry is near 1, Vzz's sign and axis say little.", "The remaining notes are on the crystal's structure and ground state.", "Only some starts reach its moments, and DFT often gives such a metal moments that the real one lacks, so this one's may not be real."]}, "run_times": {"this_property": ["r²SCAN single point with electric field gradients, 2 runs (8 atoms, spin-polarised): 75 s (832 k-points) and 2.6 min (1,872 k-points) on 16 vCPUs."]}}